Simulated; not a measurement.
{"formula": "BaTe3", "space_group": "Pmm2", "property": "Bader charges", "method": {"name": "r²SCAN+rVV10, with Bader's analysis of the density", "program": "our DFT code", "known_error": "In our tests on over 100 crystals, our DFT code's and VASP's mean charges of an element differed by 0.01 e in the median, and by about 0.3 e at most, in perchlorates, where our DFT code's match a calculation with all the electrons."}, "notes": ["Sites are numbered by element in the order of the structure's list, and are given only where an element's atoms differ by 0.05 e or more.", "A Bader charge is not an oxidation state: in a salt it's usually smaller, and in an alloy it also counts how the atoms share the space.", "Our own script averages the atoms' charges, and gives any maximum of the density on a bond between two like atoms of a non-metal or metalloid to those atoms.", "Electrons between the atoms, as in an electride, count as an atom's unless the density has a maximum there.", "The values leave out spin–orbit coupling."], "values": {"mean_charges_e": {"Ba": 1.44, "Te": -0.48}, "charges_of_unlike_sites_e": {"Te1": -0.66, "Te2": -0.71, "Te3": -0.06}, "mean_basin_volumes_Å3": {"Ba": 29.3, "Te": 39.9}}, "structure": {"cell": {"a": 5.702, "b": 5.824, "c": 4.482}, "sites": [["Ba", "1a", 0, 0, 0], ["Te", "1b", 0, 0.5, 0.4891], ["Te", "1c", 0.5, 0, 0.5086], ["Te", "1d", 0.5, 0.5, 0.6754]], "relaxed_in": "r²SCAN+rVV10", "starting_structure": "a calculated one from the Alexandria database"}, "ground_state": {"method": "r²SCAN+rVV10", "program": "our DFT code", "energy_above_hull_meV_per_atom": 66, "magnetic_order": "none"}, "notes_on_the_results": {"notes": ["The remaining notes are on the crystal's structure and ground state.", "The crystal lies 66 meV per atom above another structure of this formula, one from the Materials Project in space group P-42_1m."]}, "run_times": {"this_property": ["Our DFT code, r²SCAN+rVV10 single point with Bader charges (4 atoms, 1,408 k-points): 15 s on 16 vCPUs (AMD EPYC)."]}}